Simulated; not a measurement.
{"formula": "MgZn10Ga2", "space_group": "Fmmm", "property": "plasma frequency and Fermi velocity", "method": {"name": "r²SCAN", "program": "The DFT code and BoltzTraP2 26.3.1", "known_error": "In our tests on 28 metals, its plasma frequencies missed the measured ones by 13% in the median and were mostly too high, most of all in the magnets Fe and FeSn, at 1.7 and 2.6 times the measured."}, "notes": ["BoltzTraP2 interpolated the bands from 3541 irreducible k-points. The sums over the Fermi surface are at 300 K, without spin–orbit coupling. The plasma frequency is Drude's, unscreened. All electrons are taken to have one mean free path λ, which isn't calculated. Correlations that make electrons heavier are left out."], "structure": {"cell": {"a": 5.325, "b": 12.229, "c": 12.444}, "sites": [["Mg", "4a", 0, 0, 0], ["Zn", "8e", 0.25, 0.25, 0], ["Zn", "16m", 0, 0.1102, 0.3926], ["Zn", "16m", 0, 0.1788, 0.1743], ["Ga", "8d", 0.25, 0, 0.25]], "relaxed_in": "r²SCAN", "starting_structure": "a calculated one from the Alexandria database"}, "values": {"plasma_frequency_eV": 6.72, "rms_fermi_velocity_1e5_m_per_s": 10.6, "resistivity_times_mean_free_path_1e-16_ohm_m2": 12.2, "lowest_plasma_frequency_eV": 6.03, "highest_plasma_frequency_eV": 7.84, "resistivity_times_mean_free_path_along_best_axis_1e-16_ohm_m2": 9.77, "resistivity_times_mean_free_path_along_worst_axis_1e-16_ohm_m2": 14.1}, "ground_state": {"method": "r²SCAN", "program": "dft", "energy_above_hull_meV_per_atom": 90, "magnetic_order": "none"}, "notes_on_the_results": {"notes": ["The plasma frequency is 7.84 eV along a, 6.13 along b and 6.03 along c, with a root mean square of 6.72. On their own k-mesh, these sums have 0.24 states per eV and atom at the Fermi level.", "The resistivity times λ is 9.77 × 10⁻¹⁶ Ω m² along a, 13.9 along b and 14.1 along c, with a harmonic mean of 12.2."]}, "run_times": {"this_property": ["r²SCAN single point with band energies, 10 runs (13 atoms, 256 k-points): from 10 s (bands at 71 k-points) to 61 s (bands at 1,771 k-points) on 16 vCPUs, summing to 4.7 min.", "BoltzTraP2, band interpolation and Boltzmann transport, 4 runs (13 atoms, 6 bands): from 11 s (71 irreducible k-points) to 19 s (1,323 irreducible k-points) on 4 vCPUs (Intel Xeon), summing to 58 s.", "BoltzTraP2, band interpolation and Boltzmann transport (13 atoms, 6 bands, 3,541 irreducible k-points): 67 s on 32 vCPUs (AMD EPYC).", "Together these used 1.9 vCPU-hours."]}}